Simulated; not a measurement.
{"formula": "C11H7Br2N5O6", "space_group": "P-1", "property": "Bader charges", "method": {"name": "r²SCAN+rVV10, with Bader's analysis of the density", "program": "our DFT code", "known_error": "In our tests on over 100 crystals, our DFT code's and VASP's mean charges of an element differed by 0.01 e in the median, and by about 0.3 e at most, in perchlorates, where our DFT code's match a calculation with all the electrons."}, "notes": ["Sites are numbered by element in the order of the structure's list, and are given only where an element's atoms differ by 0.05 e or more.", "A Bader charge is not an oxidation state: in a salt it's usually smaller, and in an alloy it also counts how the atoms share the space.", "Our own script averages the atoms' charges, and gives any maximum of the density on a bond between two like atoms of a non-metal or metalloid to those atoms."], "caution": "The crystal's structure or ground state is in some doubt; see the notes after the results.", "structure": {"cell": {"a": 7.221, "b": 10.098, "c": 10.752, "alpha": 66.82, "beta": 84.31, "gamma": 91.72}, "sites": [["C", "2i", 0.0074, 0.0231, 0.1478], ["C", "2i", 0.0371, 0.8295, 0.9436], ["C", "2i", 0.0837, 0.7478, 0.6561], ["C", "2i", 0.0814, 0.7422, 0.318], ["C", "2i", 0.089, 0.2026, 0.6672], ["C", "2i", 0.13, 0.065, 0.7509], ["C", "2i", 0.1404, 0.6046, 0.7137], ["C", "2i", 0.1449, 0.4578, 0.1494], ["C", "2i", 0.1826, 0.9739, 0.1321], ["C", "2i", 0.1959, 0.3185, 0.214], ["C", "2i", 0.2142, 0.834, 0.2164], ["H", "2i", 0.0656, 0.3435, 0.9024], ["H", "2i", 0.1105, 0.6341, 0.3833], ["H", "2i", 0.2342, 0.5419, 0.0678], ["H", "2i", 0.2655, 0.0264, 0.7382], ["H", "2i", 0.2905, 0.0419, 0.0542], ["H", "2i", 0.3481, 0.4679, 0.729], ["H", "2i", 0.3993, 0.6389, 0.6055], ["O", "2i", 0.0999, 0.2405, 0.9601], ["O", "2i", 0.1841, 0.4054, 0.4722], ["O", "2i", 0.1874, 0.7819, 0.9288], ["O", "2i", 0.3878, 0.2512, 0.5551], ["O", "2i", 0.4113, 0.6517, 0.2448], ["O", "2i", 0.4733, 0.1265, 0.8624], ["N", "2i", 0.0215, 0.506, 0.8137], ["N", "2i", 0.0793, 0.2171, 0.3093], ["N", "2i", 0.2302, 0.2934, 0.5571], ["N", "2i", 0.3012, 0.5637, 0.6713], ["N", "2i", 0.3977, 0.7826, 0.1979], ["Br", "2i", 0.2512, 0.8982, 0.5254], ["Br", "2i", 0.4331, 0.266, 0.1653]], "relaxed_in": "r²SCAN+rVV10", "starting_structure": "a measured one from the Crystallography Open Database"}, "values": {"mean_charges_e": {"C": 0.48, "H": 0.32, "O": -0.73, "N": -0.63, "Br": -0.03}, "charges_of_unlike_sites_e": {"C1": 0.03, "C2": 1.7, "C3": 0.65, "C4": 0.05, "C5": 0.25, "C6": 0.05, "C7": 1.18, "C8": 0.6, "C9": 0.02, "C10": 0.54, "C11": 0.25, "H1": 0.63, "H2": 0.19, "H3": 0.14, "H4": 0.16, "H5": 0.18, "H6": 0.48, "H7": 0.49, "O1": -1.23, "O2": -0.48, "O3": -1.24, "O4": -0.49, "O5": -0.49, "O6": -0.47, "N1": -1.31, "N2": -1.3, "N3": 0.38, "N4": -1.29, "N5": 0.39}, "mean_basin_volumes_Å3": {"C": 8.5, "H": 4.1, "O": 16.4, "N": 12.2, "Br": 35.8}}, "ground_state": {"method": "r²SCAN+rVV10", "program": "our DFT code", "energy_above_hull_meV_per_atom": 434, "magnetic_order": "none"}, "notes_on_the_results": {"notes": ["The remaining notes are on the crystal's structure and ground state.", "In our tests on crystals of molecules, so narrow a gap in r²SCAN+rVV10 was typically 25 to 40% narrower than HSE06's, which may itself be too narrow."]}, "run_times": {"this_property": ["Our DFT code, r²SCAN+rVV10 single point with Bader charges (62 atoms, 60 k-points): 69 s on 16 vCPUs (Intel Xeon)."]}}